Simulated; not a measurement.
{"formula": "Ba3Pt3Sn", "space_group": "Cmcm", "property": "Bader charges", "method": {"name": "r²SCAN, with Bader's analysis of the density", "program": "our DFT code", "known_error": "In our tests on over 100 crystals, our DFT code's and VASP's mean charges of an element differed by 0.01 e in the median, and by about 0.3 e at most, in perchlorates, where our DFT code's match a calculation with all the electrons."}, "notes": ["Sites are numbered by element in the order of the structure's list, and are given only where an element's atoms differ by 0.05 e or more.", "A Bader charge is not an oxidation state: in a salt it's usually smaller, and in an alloy it also counts how the atoms share the space.", "Our own script averages the atoms' charges, and gives any maximum of the density on a bond between two like atoms of a non-metal or metalloid to those atoms.", "Electrons between the atoms, as in an electride, count as an atom's unless the density has a maximum there.", "The values leave out spin–orbit coupling."], "values": {"mean_charges_e": {"Ba": 1.21, "Pt": -1.17, "Sn": -0.12}, "charges_of_unlike_sites_e": {"Pt1": -1.23, "Pt2": -1.14}, "mean_basin_volumes_Å3": {"Ba": 27.8, "Pt": 29.3, "Sn": 29.0}}, "structure": {"cell": {"a": 4.618, "b": 11.592, "c": 14.981}, "sites": [["Ba", "4c", 0, 0.0101, 0.25], ["Ba", "8f", 0, 0.2766, 0.6055], ["Pt", "4c", 0, 0.329, 0.25], ["Pt", "8f", 0, 0.4306, 0.0853], ["Sn", "4a", 0, 0, 0]], "relaxed_in": "r²SCAN", "starting_structure": "a calculated one from the Alexandria database"}, "ground_state": {"method": "r²SCAN", "program": "our DFT code", "energy_above_hull_meV_per_atom": 89, "magnetic_order": "none"}, "run_times": {"this_property": ["Our DFT code, r²SCAN single point with Bader charges (14 atoms, 288 k-points): 39 s on 16 vCPUs (Intel Xeon)."]}}